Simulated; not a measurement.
{"material": "amorphous Si₈₈P₁₂ oxide", "family": "silicate glasses and oxynitrides", "design": {"base": "Si", "second": "P", "second_percent": 12, "third": null, "third_percent": 0, "fourth": null, "fourth_percent": 0, "nitrogen": 0}, "nominal_atomic_percent": {"O": 67.32, "P": 3.92, "Si": 28.76}, "method": "One cell of this glass, which learned potentials quenched from the melt and DFT then relaxed. One cell's values scatter about the glass's. Springs kept the hot anions from pairing. So fast a quench leaves more disorder than a real glass has, and the composition may really crystallise or unmix. VASP then calculated the cells in r²SCAN+rVV10 at one k-point, without spin. A cell counts as relaxed if no force is over 0.15 eV/Å. A learned potential proposes how the ions follow a strain or a field, and directions in which it slides are pinned. That can leave one cell's modulus a fifth too high. The moduli are Voigt's averages, an upper bound. Neighbours are counted within 1.32 times the cation's usual distance to its three nearest anions, and their means are over the cations. The mean bond length averages each kind of bond's median. The formation energy is from the elements' crystals and molecules, whose runs had their own cutoff and k-meshes, with no correction. The electrons' responses are plain r²SCAN's. The spectrum is of independent electrons on a finer mesh, with the empty bands raised by HSE06's shift. Tauc's line is fitted where α is 30,000 to 200,000 per cm, and no gap is given where it ends well below the cells' lowest transitions. The index is at 633 nm, from ε∞ in a finite field, with that spectrum's dispersion.", "check_against_measurements": {"summary": "Against measurements on dense films and bulk glasses of oxides and oxynitrides, this method's mean error, and its root-mean-square error in a change, were: density 1% low and 5% (45 cases); Young's modulus 18% low and 21% (29 cases); index 1% high and 3% (34 cases); dielectric constant κ 3% low and 37% (76 cases); Tauc gap 13% low and 23% (31 cases, and 1 with no value). Over amorphous materials of all sorts, they were 1% high and 2% for 50 bond lengths, and 1% high and 13% for 53 coordination numbers. No formation energy or thermal conductivity was compared.", "properties": {"density": {"bar": "met", "least_change_taken_as_resolved": "12%"}, "Young's modulus": {"bar": "missed, with an error in a change of 21% (23% among films), against a bar of 11% and 64% for predicting no change", "least_change_taken_as_resolved": "26%"}, "refractive index": {"bar": "missed, with an error in a change of 4.1% among films, against a bar of 3.5% and 19% for predicting no change", "least_change_taken_as_resolved": "7%"}, "dielectric constant κ": {"bar": "missed, with an error in a change of 37% (45% among films), against a bar of 15% and 90% for predicting no change", "least_change_taken_as_resolved": "57%"}, "Tauc gap": {"bar": "missed, with an error in a change of 23%, against a bar of 9% and 39% for predicting no change", "least_change_taken_as_resolved": "26%"}, "mean bond length": {"bar": "missed, with an error in a change of 2.7% among films, against a bar of 2% and 22% for predicting no change", "least_change_taken_as_resolved": "4%"}, "mean coordination number": {"bar": "missed, with an error in a change of 13% (15% among films), against a bar of 10% and 69% for predicting no change", "least_change_taken_as_resolved": "17%"}}}, "atoms_in_the_cell": {"O": 68, "P": 4, "Si": 29}, "density_g_per_cm3": 2.392, "youngs_modulus_gpa": 73.471, "mean_coordination": 4.0, "mean_bond_length_angstrom": 1.611, "formation_energy_ev_per_atom": -2.891, "static_dielectric_constant": 4.122, "refractive_index": 1.497, "tauc_gap_ev": 8.05, "bulk_modulus_gpa": 41.95, "shear_modulus_gpa": 30.408, "electronic_dielectric_constant": 2.217, "hse06_gap_between_levels_at_gamma_ev": 6.815, "failures": [], "structure_from_the_learned_potential": {"cubic_cell_side_angstrom": 11.217, "positions_angstrom": {"O": [[0.712, 7.76, 11.025], [9.311, 4.717, 6.07], [8.069, 5.656, 10.901], [6.522, 9.778, 5.497], [8.289, 10.052, 1.405], [1.912, 0.141, 8.312], [7.368, 7.469, 1.509], [0.588, 4.103, 5.697], [5.592, 2.778, 3.2], [9.936, 8.039, 1.69], [5.253, 4.72, 8.064], [2.648, 9.541, 10.696], [11.174, 1.725, 9.593], [10.764, 1.976, 4.587], [1.202, 7.463, 2.304], [3.938, 2.66, 8.345], [2.37, 10.724, 5.846], [9.238, 3.335, 10.746], [8.839, 4.471, 1.919], [5.615, 6.401, 10.96], [2.956, 9.317, 2.817], [6.8, 3.595, 0.788], [3.844, 4.528, 0.654], [3.154, 6.964, 3.977], [4.018, 0.383, 9.99], [11.024, 3.143, 2.223], [6.16, 1.508, 8.875], [7.031, 6.916, 8.436], [3.68, 0.584, 3.252], [0.255, 8.896, 7.021], [4.715, 2.197, 0.863], [6.837, 5.665, 6.312], [7.64, 8.248, 10.405], [3.175, 7.081, 0.458], [9.33, 8.454, 8.465], [4.951, 6.309, 2.2], [7.39, 0.709, 6.738], [7.971, 8.743, 3.583], [2.226, 7.255, 6.602], [1.092, 0.974, 2.725], [9.592, 0.857, 2.562], [5.54, 9.869, 3.114], [3.011, 4.497, 6.873], [7.245, 3.677, 4.8], [1.122, 8.516, 4.596], [9.235, 0.787, 0.012], [10.554, 10.894, 8.238], [5.007, 3.089, 6.055], [5.117, 9.299, 10.22], [4.262, 10.66, 0.991], [2.161, 2.213, 4.788], [8.742, 1.602, 8.826], [4.877, 5.024, 4.415], [4.698, 7.166, 7.35], [7.538, 3.309, 7.38], [0.517, 1.828, 6.993], [5.704, 7.554, 4.368], [10.505, 5.285, 3.738], [2.418, 2.585, 11.075], [9.044, 9.91, 6.339], [2.647, 7.311, 9.182], [7.064, 9.597, 8.047], [4.225, 0.311, 7.394], [11.026, 5.64, 1.172], [2.879, 2.946, 2.358], [10.999, 6.625, 5.893], [3.292, 9.351, 7.798], [7.105, 1.164, 1.666]], "P": [[4.214, 3.793, 7.282], [2.875, 10.73, 7.212], [3.373, 3.038, 0.854], [4.092, 10.205, 10.73]], "Si": [[3.235, 7.719, 7.738], [4.112, 10.394, 2.593], [0.847, 7.812, 6.008], [10.399, 4.631, 2.278], [7.776, 4.348, 6.168], [7.129, 6.944, 11.213], [4.669, 6.475, 3.766], [8.439, 8.572, 2.029], [0.748, 2.511, 5.558], [2.129, 8.087, 3.429], [4.385, 6.064, 0.731], [2.282, 7.921, 10.628], [7.45, 1.801, 7.928], [10.668, 5.168, 5.339], [5.927, 6.151, 7.556], [6.111, 2.436, 1.688], [7.498, 10.316, 6.643], [8.538, 0.414, 1.412], [2.464, 1.64, 3.3], [10.879, 1.714, 2.991], [4.6, 1.206, 8.708], [7.744, 8.332, 8.809], [9.638, 1.887, 10.124], [0.058, 7.246, 1.221], [0.424, 0.871, 8.283], [8.245, 4.245, 0.437], [10.098, 9.529, 7.517], [5.642, 3.626, 4.583], [6.448, 8.964, 4.115]]}}, "structure_relaxed_by_dft": {"cubic_cell_side_angstrom": 11.205, "positions_angstrom": {"O": [[0.705, 7.762, 11.01], [9.307, 4.715, 6.046], [8.055, 5.657, 10.888], [6.517, 9.759, 5.499], [8.276, 10.032, 1.412], [1.924, 0.143, 8.311], [7.33, 7.459, 1.513], [0.598, 4.107, 5.695], [5.576, 2.768, 3.198], [9.905, 7.999, 1.676], [5.249, 4.717, 8.057], [2.646, 9.543, 10.694], [11.174, 1.731, 9.597], [10.761, 1.971, 4.59], [1.182, 7.462, 2.306], [3.928, 2.667, 8.34], [2.358, 10.752, 5.837], [9.22, 3.328, 10.743], [8.829, 4.473, 1.919], [5.592, 6.389, 10.936], [2.97, 9.294, 2.801], [6.78, 3.602, 0.793], [3.817, 4.512, 0.642], [3.139, 6.939, 3.96], [4.02, 0.378, 9.981], [11.009, 3.126, 2.218], [6.154, 1.518, 8.866], [7.026, 6.92, 8.428], [3.689, 0.578, 3.243], [0.257, 8.894, 7.015], [4.707, 2.193, 0.854], [6.833, 5.664, 6.303], [7.619, 8.249, 10.404], [3.162, 7.073, 0.464], [9.322, 8.456, 8.468], [4.943, 6.271, 2.196], [7.375, 0.723, 6.724], [7.968, 8.713, 3.591], [2.223, 7.25, 6.59], [1.095, 0.957, 2.72], [9.577, 0.848, 2.568], [5.552, 9.853, 3.103], [3.011, 4.502, 6.864], [7.233, 3.663, 4.799], [1.135, 8.532, 4.593], [9.231, 0.777, 0.013], [10.554, 10.888, 8.243], [5.001, 3.076, 6.065], [5.102, 9.278, 10.198], [4.279, 10.643, 0.983], [2.169, 2.216, 4.778], [8.738, 1.596, 8.819], [4.87, 5.01, 4.429], [4.696, 7.165, 7.339], [7.536, 3.319, 7.379], [0.536, 1.832, 6.996], [5.687, 7.539, 4.365], [10.513, 5.277, 3.725], [2.412, 2.556, 11.062], [9.037, 9.912, 6.338], [2.649, 7.321, 9.171], [7.058, 9.609, 8.05], [4.226, 0.321, 7.383], [11.03, 5.619, 1.158], [2.877, 2.934, 2.348], [10.986, 6.633, 5.869], [3.286, 9.354, 7.762], [7.096, 1.161, 1.659]], "P": [[4.207, 3.795, 7.279], [2.875, 10.736, 7.197], [3.364, 3.023, 0.846], [4.092, 10.194, 10.718]], "Si": [[3.233, 7.721, 7.722], [4.123, 10.376, 2.584], [0.848, 7.814, 5.997], [10.394, 4.619, 2.268], [7.775, 4.346, 6.158], [7.103, 6.939, 11.202], [4.659, 6.452, 3.762], [8.419, 8.549, 2.03], [0.759, 2.514, 5.557], [2.126, 8.077, 3.42], [4.368, 6.045, 0.727], [2.277, 7.92, 10.619], [7.448, 1.808, 7.921], [10.668, 5.169, 5.326], [5.924, 6.149, 7.548], [6.099, 2.433, 1.686], [7.489, 10.316, 6.639], [8.527, 0.405, 1.413], [2.467, 1.629, 3.295], [10.87, 1.699, 2.994], [4.592, 1.214, 8.702], [7.734, 8.338, 8.81], [9.634, 1.884, 10.12], [0.053, 7.229, 1.211], [0.437, 0.877, 8.287], [8.229, 4.246, 0.438], [10.092, 9.528, 7.518], [5.629, 3.607, 4.587], [6.443, 8.945, 4.118]]}}, "run_times": ["melt and quench on the learned potential PET-MAD-S 1.6 (with VASP's single points, to correct its pressure), 6 runs (101 atoms): 4,545 to 4,754 s each on 4 vCPUs (AMD EPYC).", "r²SCAN+rVV10 relaxation in VASP, 6 runs (101 atoms): 216 to 509 s each on 16 vCPUs (AMD EPYC, Intel Xeon).", "r²SCAN response to a field in VASP, 4 runs (101 atoms): 629 to 1,829 s each on 16 vCPUs (AMD EPYC, Intel Xeon).", "r²SCAN response to a field in VASP (again, by damped steps, as the Born charges had missed their sum rule), 2 runs (101 atoms): 1,678 to 2,145 s each on 16 vCPUs (AMD EPYC).", "r²SCAN+rVV10 force constants in VASP, 4 runs (101 atoms): 578 to 682 s each on 16 vCPUs (AMD EPYC).", "r²SCAN+rVV10 elastic constants in VASP, 6 runs (101 atoms): 649 to 1,135 s each on 16 vCPUs (AMD EPYC, Intel Xeon).", "HSE06 levels in VASP, 4 runs (101 atoms): 145 to 204 s each on 16 vCPUs (AMD EPYC).", "r²SCAN optical spectrum in VASP, 4 runs (101 atoms): 343 to 603 s each on 16 vCPUs (AMD EPYC, Intel Xeon)."]}